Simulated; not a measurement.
{"formula": "K2CdSnCl6", "space_group": "R3", "property": "orbital make-up of the electronic states", "method": {"name": "r²SCAN+rVV10, with Löwdin's projections of the states", "program": "our DFT code", "known_error": "In our tests on 61 crystals, our DFT code and VASP agreed within 0.05 eV on a centre and 1 point on a share nine times in ten, but another choice of orbitals often changes a share by 10 to 60% of itself, and typically moves a centre by 0.1 eV, or by 0.3 for an early metal's d and 0.7 for a metal's p."}, "notes": ["Our DFT code projects the states on free atoms' orbitals, made orthogonal by Löwdin's method, and our own script averages over energy, so counts and shares are approximate.", "A shell's centre is the mean energy of the middle 80% of its filled states, over all its element's atoms, and its marks are the means around their 10% and 90% points. Its count includes its share of the bonds, so a formally empty shell has one too.", "In our tests against measurement (in arXiv:1505.05245 and arXiv:2007.11150), r²SCAN put the d states of Zn and Cd 1.6 to 3.2 eV too high.", "Energies are from the valence-band top, and states are counted down to −17 eV. A shell may have gaps between its marks, so its centre is a mean and needn't be a level. Weight in a distant band can pull a mark far out, and the centre too.", "The shares of the highest filled and the lowest empty state are means over any states that are degenerate with them. Those within 0.3 eV can differ, since a flatter band nearby can outweigh that state.", "These states are calculated without spin–orbit coupling, which would split Sn 5p.", "The remaining notes are on the crystal's structure and ground state.", "The gap of a halide in r²SCAN+rVV10 is typically 25 to 35% too narrow, by our tests."], "caution": "Some of these results are doubtful; see the notes after them.", "values": {"filled_shells": {"K 3p": {"electrons_per_atom": 6.0, "centre_eV": -12.77, "lower_mark_eV": -12.8, "upper_mark_eV": -12.7}, "Cd 4d": {"electrons_per_atom": 10.0, "centre_eV": -7.85, "lower_mark_eV": -8.0, "upper_mark_eV": -7.3}, "Sn 5s": {"electrons_per_atom": 1.9, "centre_eV": -4.55, "lower_mark_eV": -8.1, "upper_mark_eV": -0.2}, "Sn 5p": {"electrons_per_atom": 1.3, "centre_eV": null, "lower_mark_eV": null, "upper_mark_eV": -2.7}, "Cl 3p": {"electrons_per_atom": 5.6, "centre_eV": -2.62, "lower_mark_eV": -4.4, "upper_mark_eV": -1.8}}, "shares_within_0.3_eV_of_the_valence_band_top_percent": {"Cl 3p": 62, "Sn 5s": 32, "Cd 4d": 2, "the rest": 3}, "shares_within_0.3_eV_of_the_conduction_band_bottom_percent": {"Sn 5p": 40, "Cl 3p": 11, "the rest": 48}, "shares_of_the_highest_filled_state_percent": {"Cl 3p": 63, "Sn 5s": 31, "Cd 4d": 2, "the rest": 3}, "shares_of_the_lowest_empty_state_percent": {"Sn 5p": 41, "Cl 3p": 9, "the rest": 50}}, "structure": {"cell": {"a": 7.456, "c": 18.014}, "sites": [["K", "3a", 0, 0, 0], ["K", "3a", 0, 0, 0.5002], ["Cd", "3a", 0, 0, 0.7273], ["Sn", "3a", 0, 0, 0.2281], ["Cl", "9b", 0.0051, 0.4121, 0.4692], ["Cl", "9b", 0.0863, 0.7304, 0.3059]], "relaxed_in": "r²SCAN+rVV10", "starting_structure": "a calculated one from the Alexandria database"}, "ground_state": {"method": "r²SCAN+rVV10", "program": "our DFT code", "energy_above_hull_meV_per_atom": 46, "magnetic_order": "none"}, "notes_on_the_results": {"notes": ["Part of Sn 5p lies far down, among the s bands, which pull its lower mark down to −15.0 eV, and can pull its centre too, which comes out at −5.58 eV, so neither is given as a value.", "The highest energy at which K 3p holds most of the states is −12.69 eV, and the next band begins 4.55 eV above that.", "The rest of the states lies in shells that aren't named, such as most elements' outer s, or in no orbital, as between the atoms. At the conduction-band bottom it is so large that the named shells are a poor description. Most metals' empty p shells aren't projected on, so their neighbours' counts and shares take in part of that weight."]}, "run_times": {"this_property": ["Our DFT code, r²SCAN+rVV10 single point with density of states (10 atoms, 4×4×4 k-mesh, 9×9×9 k-mesh for the density of states): 29 s on 16 vCPUs (Intel Xeon)."]}}